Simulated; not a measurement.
{"formula": "Rh4IrPt7", "space_group": "P-3m1", "property": "Bader charges", "method": {"name": "r²SCAN, with Bader's analysis of the density", "program": "our DFT code", "known_error": "In our tests on over 100 crystals, our DFT code's and VASP's mean charges of an element differed by 0.01 e in the median, and by about 0.3 e at most, in perchlorates, where our DFT code's match a calculation with all the electrons."}, "notes": ["A Bader charge is not an oxidation state: in a salt it's usually smaller, and in an alloy it also counts how the atoms share the space.", "Our own script averages the atoms' charges, and gives any maximum of the density on a bond between two like atoms of a non-metal or metalloid to those atoms.", "Electrons between the atoms, as in an electride, count as an atom's unless the density has a maximum there.", "The values leave out spin–orbit coupling."], "values": {"mean_charges_e": {"Rh": 0.15, "Ir": 0.07, "Pt": -0.1}, "mean_basin_volumes_Å3": {"Rh": 13.7, "Ir": 14.6, "Pt": 15.2}}, "structure": {"cell": {"a": 2.753, "c": 26.843}, "sites": [["Rh", "2d", "1/3", "2/3", 0.1654], ["Rh", "2d", "1/3", "2/3", 0.4177], ["Ir", "1a", 0, 0, 0], ["Pt", "1b", 0, 0, 0.5], ["Pt", "2c", 0, 0, 0.2483], ["Pt", "2d", "1/3", "2/3", 0.665], ["Pt", "2d", "1/3", "2/3", 0.9169]], "relaxed_in": "r²SCAN", "starting_structure": "a calculated one from the Alexandria database"}, "ground_state": {"method": "r²SCAN", "program": "our DFT code", "energy_above_hull_meV_per_atom": 46, "magnetic_order": "none"}, "run_times": {"this_property": ["Our DFT code, r²SCAN single point with Bader charges (12 atoms, 648 k-points): 43 s on 4 vCPUs (AMD EPYC)."]}}